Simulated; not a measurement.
{"formula": "CaIrIn5", "space_group": "P4/mmm", "property": "electric field gradients and quadrupole couplings", "method": {"name": "r²SCAN", "program": "dft", "known_error": "These runs use's own PAW data, which differ from the ground state's."}, "notes": ["The gradients are for atoms at rest. Vzz is the tensor's principal value of largest size. A coupling is the size of eQVzz/h, for the isotope's tabulated quadrupole moment Q (Stone, IAEA, INDC(NDS)-0833, 2021). A site's number counts its element's sites in the structure's order.", "Spin–orbit coupling is left out, which can move the gradients at and beside Ir and In. In our tests it moved some heavy elements' by next to nothing, and Bi's in Bi₂Se₃ by over half.", "At Ca, In1 and In2, a coarser mesh of k-points may change the gradient by up to a quarter, or by 0.04 × 10²¹ V/m² where it is small."], "values": {"sites": {"Ca": {"Vzz_1e21_V_per_m2": 0.35, "asymmetry": 0.0, "isotope": "43Ca", "quadrupole_coupling_size_MHz": 0.342, "highest_NQR_line_MHz": 0.073}, "Ir": {"Vzz_1e21_V_per_m2": 2.24, "asymmetry": 0.0, "Vzz_axis": "along c", "isotope": "191Ir", "quadrupole_coupling_size_MHz": 44.3, "highest_NQR_line_MHz": 22.1}, "In1": {"Vzz_1e21_V_per_m2": 4.06, "asymmetry": 0.0, "isotope": "115In", "quadrupole_coupling_size_MHz": 75.8, "highest_NQR_line_MHz": 12.6}, "In2": {"Vzz_1e21_V_per_m2": 20.0, "asymmetry": 0.56, "isotope": "115In", "quadrupole_coupling_size_MHz": 373, "highest_NQR_line_MHz": 60.6}}}, "structure": {"cell": {"a": 4.665, "c": 7.508}, "sites": [["Ca", "1a", 0, 0, 0], ["Ir", "1b", 0, 0, 0.5], ["In", "1c", 0.5, 0.5, 0], ["In", "4i", 0, 0.5, 0.3019]], "relaxed_in": "r²SCAN", "starting_structure": "a calculated one from the Open Quantum Materials Database"}, "ground_state": {"method": "r²SCAN", "program": "dft", "energy_above_hull_meV_per_atom": 0, "magnetic_order": "none"}, "notes_on_the_results": {"notes": ["By Löwdin's projections in the DFT code, Ir's d orbitals hold 8.24 electrons, and dxy + dx²−y² − (dxz + dyz)/2 − dz² is −0.03, with z along the axis of Vzz. These counts move charge from anions to cations, so they compare only between sites with like neighbours, and to about 0.03 electron. A positive imbalance makes Vzz more positive, but uneven p orbitals, which aren't counted, often outweigh it.", "The gradient at Ir is less sure than the known error says."]}, "run_times": {"this_property": ["r²SCAN single point with electric field gradients (7 atoms, 2,366 k-points): 49 s on 4 vCPUs (Intel Xeon).", "r²SCAN single point with electric field gradients on a coarser k-mesh as a check (7 atoms, 1,210 k-points): 20 s on 4 vCPUs (Intel Xeon).", "r²SCAN single point (7 atoms, 576 k-points): 17 s on 4 vCPUs (AMD EPYC).", "Together these used 5.7 vCPU-minutes."]}}